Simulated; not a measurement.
{"formula": "Y3NiRh2", "space_group": "P-3m1", "property": "electric field gradients and quadrupole couplings", "method": {"name": "r²SCAN", "program": "dft", "known_error": "In our tests on 74 crystals, none a known magnet or with a U, 83 quadrupole couplings lay typically 10% from the measured ones, but small ones can be far off, and in four salts with nearly degenerate d orbitals Fe's Mössbauer splittings were mostly 1.6 to 3 times too large."}, "notes": ["The gradients are those of the magnetic state, whose order, uneven filling of the orbitals or slight distortion can give a site a gradient or an asymmetry that the structure's symmetry forbids."], "caution": "Some of these results are doubtful; see the notes after them.", "structure": {"cell": {"a": 4.815, "c": 11.786}, "sites": [["Y", "2c", 0, 0, 0.2485], ["Y", "2d", "1/3", "2/3", 0.0828], ["Y", "2d", "1/3", "2/3", 0.5844], ["Ni", "2d", "1/3", "2/3", 0.8325], ["Rh", "1a", 0, 0, 0], ["Rh", "1b", 0, 0, 0.5], ["Rh", "2d", "1/3", "2/3", 0.3321]], "relaxed_in": "r²SCAN", "starting_structure": "a calculated one from the Alexandria database"}, "values": {"sites": null}, "ground_state": {"method": "r²SCAN", "program": "dft", "energy_above_hull_meV_per_atom": 25, "magnetic_order": "antiferromagnetic", "kind_of_order_is_decided_in_this_method": false}, "notes_on_the_results": {"notes": ["The gradients are for atoms at rest. Vzz is the tensor's principal value of largest size, in 10²¹ V/m², and η its asymmetry. C_Q is the size of eQVzz/h, for ⁶¹Ni, which has spin 3/2 and Q = +162 mb (Stone, IAEA, INDC(NDS)-0833, 2021). A site's number counts its element's sites in the structure's order. None is given as a value, since a gradient at Ni didn't settle.", "The gradient at Ni didn't settle, since its Vzz of about +0.12 changes by 0.06 on a coarser mesh of k-points.", "Vzz at other sites: Y1 −0.59, Y2 −0.61, Y3 +0.88, Rh1 +0.49, Rh2 −0.47, Rh3 −0.57.", "At another element's site that isn't called unsure, a coarser mesh of k-points may change the gradient by up to a quarter, or by 0.04 × 10²¹ V/m² where it is small.", "The remaining notes are on the crystal's structure and ground state.", "The magnetic order is undecided, since the lowest states are too close to rank with confidence. Only some starts reach its moments, and DFT often gives such a metal moments that the real one lacks, so this one's may not be real."]}, "run_times": {"this_property": ["r²SCAN single point with electric field gradients, 2 runs (24 atoms, spin-polarised): 61 s (300 k-points) and 82 s (441 k-points) on 16 vCPUs (AMD EPYC)."]}}